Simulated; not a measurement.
{"formula": "Tl6HgBr8", "space_group": "R-3", "property": "phonon spectrum", "method": {"name": "harmonic phonons by finite displacements in r²SCAN+rVV10", "program": "Our DFT code for the forces and phonopy 4.13 for the interpolation, with our own scripts for the force constants and sums", "known_error": "In our tests of r²SCAN, 11 of 136 crystals with a measured structure had an imaginary mode, and in 7 crystals whose lowest mode was at 20i to 73i cm⁻¹, VASP's lay within 9 cm⁻¹ of it."}, "notes": ["The LO–TO splitting is from Born charges and ε∞ found by perturbation theory in our DFT code with r²SCAN.", "The optical frequencies at Γ are without the shift of the longitudinal modes.", "The zone's boundary is listed only where a wave doubles the cell.", "A negative frequency is an imaginary one.", "Wavevectors q are in the reciprocal axes of the conventional cell.", "The vibrations are calculated without spin–orbit coupling, which can shift them with such heavy atoms.", "The remaining notes are on the crystal's structure and ground state.", "Without spin–orbit coupling, the gap in r²SCAN+rVV10 of a halide of Tl or Pb is typically about 10% too narrow."], "caution": "Some of these results are doubtful; see the notes after them.", "values": {"has_imaginary_modes": null, "highest_frequency_cm-1": 136, "optical_frequencies_at_gamma_cm-1": [26, 31, 31, 32, 32, 33, 33, 35, 35, 36, 38, 45, 48, 48, 50, 52, 56, 56, 57, 57, 57, 66, 69, 69, 70, 73, 73, 74, 74, 74, 77, 80, 80, 81, 92, 92, 105, 105, 112, 123, 123, 132], "highest_longitudinal_frequency_at_gamma_cm-1": 134, "frequencies_at_zone_boundary_cm-1": {"q = (0, 0, 3/2)": [-5, -5, 22, 26, 28, 28, 32, 32, 33, 33, 34, 34, 36, 39, 39, 46, 48, 49, 55, 55, 56, 57, 57, 59, 67, 67, 69, 69, 71, 71, 75, 75, 76, 76, 84, 84, 86, 94, 94, 108, 108, 120, 122, 122, 135], "q = (0, 1/2, 1)": [19, 22, 24, 26, 26, 30, 30, 31, 32, 32, 35, 37, 38, 40, 41, 45, 45, 50, 51, 52, 54, 56, 58, 62, 64, 66, 69, 71, 72, 72, 74, 76, 79, 81, 84, 84, 88, 97, 98, 102, 110, 119, 119, 124, 136], "q = (1/2, 0, 1/2)": [19, 19, 22, 23, 29, 30, 31, 33, 33, 34, 35, 36, 38, 39, 40, 45, 45, 48, 53, 53, 56, 56, 60, 61, 64, 67, 69, 70, 72, 72, 77, 78, 78, 82, 84, 85, 92, 96, 97, 102, 108, 114, 121, 128, 135]}, "dispersion_cm-1": {"(ζ, 0, 0)": {"ζ = 0": [0, 0, 0, 26, 31, 31, 32, 33, 33, 33, 35, 35, 36, 38, 45, 48, 48, 50, 52, 56, 57, 57, 57, 62, 66, 69, 70, 71, 73, 73, 73, 75, 77, 80, 80, 81, 92, 92, 105, 105, 109, 112, 123, 132, 134], "ζ = 3/4*": [12, 17, 21, 25, 28, 30, 31, 32, 33, 34, 35, 35, 36, 38, 41, 44, 48, 49, 52, 55, 55, 57, 60, 60, 66, 67, 69, 71, 71, 73, 75, 76, 78, 79, 83, 84, 92, 93, 95, 103, 106, 121, 122, 124, 136], "ζ = 1": [-3, -3, 23, 28, 29, 29, 31, 31, 34, 34, 35, 35, 36, 39, 41, 41, 48, 50, 53, 55, 55, 58, 58, 61, 65, 65, 71, 72, 72, 72, 75, 75, 78, 78, 81, 83, 87, 94, 94, 105, 105, 122, 124, 124, 135], "ζ = 3/2": [19, 22, 24, 26, 26, 30, 30, 31, 32, 32, 35, 37, 38, 40, 41, 45, 45, 50, 51, 52, 54, 56, 58, 62, 64, 66, 69, 71, 72, 72, 74, 76, 79, 81, 84, 84, 88, 97, 98, 102, 110, 119, 119, 124, 136]}, "(ζ, ζ, 0)": {"ζ = 0": [0, 0, 0, 26, 31, 31, 32, 33, 33, 33, 35, 35, 36, 38, 45, 48, 48, 50, 52, 56, 57, 57, 57, 62, 66, 69, 70, 71, 73, 73, 73, 75, 77, 80, 80, 81, 92, 92, 105, 105, 109, 112, 123, 132, 134], "ζ = 1/3*": [16, 24, 24, 25, 27, 29, 30, 31, 32, 34, 36, 37, 38, 38, 42, 44, 47, 49, 51, 53, 56, 57, 58, 63, 63, 66, 68, 70, 70, 72, 75, 78, 79, 81, 83, 87, 93, 94, 99, 103, 108, 117, 120, 125, 136], "ζ = 1/2": [19, 22, 24, 26, 26, 30, 30, 31, 32, 32, 35, 37, 38, 40, 41, 45, 45, 50, 51, 52, 54, 56, 58, 62, 64, 66, 69, 71, 72, 72, 74, 76, 79, 81, 84, 84, 88, 97, 98, 102, 110, 119, 119, 124, 136]}, "(0, 0, ζ)": {"ζ = 0": [0, 0, 0, 26, 31, 31, 32, 32, 33, 33, 35, 35, 37, 38, 46, 48, 48, 50, 53, 56, 56, 57, 57, 57, 69, 69, 69, 73, 73, 73, 73, 75, 77, 80, 80, 81, 90, 92, 92, 105, 105, 123, 123, 132, 132], "ζ = 3/4*": [-5, -5, 24, 28, 30, 30, 31, 32, 32, 34, 34, 35, 35, 38, 43, 43, 47, 50, 53, 56, 56, 58, 58, 61, 67, 67, 71, 73, 74, 74, 74, 74, 78, 78, 79, 83, 88, 93, 93, 103, 103, 124, 124, 125, 135], "ζ = 1": [-3, -3, 23, 28, 29, 29, 31, 31, 34, 34, 35, 35, 36, 39, 41, 41, 48, 50, 53, 55, 55, 58, 58, 61, 65, 65, 71, 72, 72, 72, 75, 75, 78, 78, 81, 83, 87, 94, 94, 105, 105, 122, 124, 124, 135], "ζ = 3/2": [-5, -5, 22, 26, 28, 28, 32, 32, 33, 33, 34, 34, 36, 39, 39, 46, 48, 49, 55, 55, 56, 57, 57, 59, 67, 67, 69, 69, 71, 71, 75, 75, 76, 76, 84, 84, 86, 94, 94, 108, 108, 120, 122, 122, 135]}}, "density_of_states": {"bin_width_cm-1": 10, "percent_of_modes": [1, 3, 9, 18, 8, 11, 10, 13, 7, 6, 5, 2, 5, 2], "percent_imaginary": "<0.1"}, "mean_frequency_cm-1": null, "zero_point_energy_meV_per_atom": null, "vibrational_entropy_J_per_K_mol_atoms": null, "isochoric_heat_capacity_J_per_K_mol_atoms": null}, "structure": {"cell": {"a": 9.637, "c": 18.973}, "sites": [["Tl", "18f", 0.0134, 0.3992, 0.9214], ["Hg", "3a", 0, 0, 0], ["Br", "6c", 0, 0, 0.335], ["Br", "18f", 0.0028, 0.2432, 0.0844]], "relaxed_in": "r²SCAN+rVV10", "starting_structure": "a calculated one from the Alexandria database"}, "ground_state": {"method": "r²SCAN+rVV10", "program": "our DFT code", "energy_above_hull_meV_per_atom": 42, "magnetic_order": "none"}, "notes_on_the_results": {"notes": ["The force constants are from frozen waves at 4 distinct wavevectors, on a superlattice that is at least 16 Å across. One more wave was calculated, where the interpolation was imaginary. One further wave was calculated apart, and the interpolation doesn't use it.", "It isn't settled whether any mode is imaginary. The lowest calculated mode is 5i cm⁻¹ at q = (0, 0, 3/2). That mode's stiffness is within the calculation's noise of zero. It has 53% of its kinetic energy on Tl and 39% on Br, and moves the atoms mostly perpendicular to c. Br moves furthest.", "The sums over the modes don't count as values, since they need every mode to be real, which is in doubt. With every imaginary mode taken as a real one of the same size, the sums over the zone give a mean frequency of 63 cm⁻¹, a zero-point energy of 11.7 meV per atom, and at 298 K an entropy of 58.3 and a heat capacity of 24.7 J/(K·mol of atoms).", "The dispersion's lines are in the reciprocal axes of the conventional cell, and run from Γ up to the wave that doubles the primitive cell. A point with * is interpolated, which is least sure for the lowest branches, and can make a real mode imaginary. At ζ = 0 the longitudinal modes have their shift for that direction. Here the interpolation may well make the lowest modes too soft."]}, "run_times": {"this_property": ["Our DFT code, r²SCAN+rVV10 single point, 100 runs: from 10 s (15 atoms, 4×4×4 k-mesh) to 14 min (120 atoms, 16 k-points) on 16 vCPUs, summing to 2.6 h.", "Our DFT code, r²SCAN DFPT permittivity and Born charges with their ground state (15 atoms, 50 k-points, further k-points of its own for the field's response): 34 s on 16 vCPUs (Intel Xeon).", "phonopy, phonon spectrum and thermal properties from given force constants (15 atoms): 2 s on 4 vCPUs (AMD EPYC).", "phonopy, phonon density of states from given force constants (15 atoms): 1 s on 4 vCPUs (AMD EPYC).", "phonopy, phonon dispersion from given force constants (15 atoms): 1 s on 4 vCPUs (AMD EPYC).", "Together these used 41 vCPU-hours."]}}